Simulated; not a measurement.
{"formula": "MoAs2S", "space_group": "C2/m", "property": "plasma frequency and Fermi velocity", "method": {"name": "r²SCAN", "program": "The DFT code and BoltzTraP2 26.3.1", "known_error": "In our tests on 28 metals, its plasma frequencies missed the measured ones by 13% in the median and were mostly too high, most of all in the magnets Fe and FeSn, at 1.7 and 2.6 times the measured."}, "notes": ["BoltzTraP2 interpolated the bands from 913 irreducible k-points. The sums over the Fermi surface are at 300 K, without spin–orbit coupling. The plasma frequency is Drude's, unscreened. All electrons are taken to have one mean free path λ, which isn't calculated. Correlations that make electrons heavier are left out."], "structure": {"cell": {"a": 16.654, "b": 3.064, "c": 6.314, "beta": 92.68}, "sites": [["Mo", "4i", 0.2446, 0, 0.3222], ["As", "4i", 0.0273, 0, 0.8239], ["As", "4i", 0.1717, 0, 0.9323], ["S", "4i", 0.3542, 0, 0.5819]], "relaxed_in": "r²SCAN", "starting_structure": "a calculated one from the Alexandria database"}, "values": {"plasma_frequency_eV": 3.21, "rms_fermi_velocity_1e5_m_per_s": 6.56, "resistivity_times_mean_free_path_1e-16_ohm_m2": 33.9, "lowest_plasma_frequency_eV": 0.79, "highest_plasma_frequency_eV": 5.25, "resistivity_times_mean_free_path_along_best_axis_1e-16_ohm_m2": 13.3, "resistivity_times_mean_free_path_along_worst_axis_1e-16_ohm_m2": 386}, "ground_state": {"method": "r²SCAN", "program": "dft", "energy_above_hull_meV_per_atom": 62, "magnetic_order": "none"}, "notes_on_the_results": {"notes": ["The plasma frequency is 5.25 eV along b, 1.63 at 17° from c and 0.79 at 17° from the normal to the bc plane, with a root mean square of 3.21. On their own k-mesh, these sums have 0.18 states per eV and atom at the Fermi level.", "The resistivity times λ is 13.3 × 10⁻¹⁶ Ω m² along b, 93.3 at 15° from c and 386 at 15° from the normal to the bc plane, with a harmonic mean of 33.9."]}, "run_times": {"this_property": ["r²SCAN single point with band energies, 5 runs (8 atoms, 320 k-points): from 10 s (bands at 128 k-points) to 15 s (bands at 913 k-points) on 16 vCPUs (AMD EPYC), summing to 59 s.", "BoltzTraP2, band interpolation and Boltzmann transport, 3 runs (8 atoms): from 3 s (4 bands, 128 irreducible k-points) to 6 s (3 bands, 913 irreducible k-points) on 4 vCPUs (AMD EPYC), summing to 13 s.", "Together these used 17 vCPU-minutes."]}}